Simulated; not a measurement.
{"formula": "YScRhZn", "space_group": "F-43m", "property": "plasma frequency and Fermi velocity", "method": {"name": "r²SCAN", "program": "The DFT code and BoltzTraP2 26.3.1", "known_error": "In our tests on 28 metals, its plasma frequencies missed the measured ones by 13% in the median and were mostly too high, most of all in the magnets Fe and FeSn, at 1.7 and 2.6 times the measured."}, "notes": ["BoltzTraP2 interpolated the bands from 220 irreducible k-points. The sums over the Fermi surface are at 300 K, without spin–orbit coupling. The plasma frequency is Drude's, unscreened. All electrons are taken to have one mean free path λ, which isn't calculated. Correlations that make electrons heavier are left out."], "values": {"plasma_frequency_eV": 5.44, "rms_fermi_velocity_1e5_m_per_s": 6.18, "resistivity_times_mean_free_path_1e-16_ohm_m2": 10.5}, "structure": {"cell": {"a": 6.762}, "sites": [["Y", "4a", 0, 0, 0], ["Sc", "4b", 0.5, 0.5, 0.5], ["Rh", "4c", 0.25, 0.25, 0.25], ["Zn", "4d", 0.75, 0.75, 0.75]], "relaxed_in": "r²SCAN", "starting_structure": "a calculated one from the Alexandria database"}, "ground_state": {"method": "r²SCAN", "program": "dft", "energy_above_hull_meV_per_atom": 105, "magnetic_order": "none"}, "notes_on_the_results": {"notes": ["On their own k-mesh, these sums have 0.57 states per eV and atom at the Fermi level."]}, "run_times": {"this_property": ["r²SCAN single point with band energies, 5 runs (4 atoms, 8×8×8 k-mesh): from 4 s (bands at 45 k-points) to 13 s (bands at 320 k-points) on 4 vCPUs (AMD EPYC), summing to 42 s.", "BoltzTraP2, band interpolation and Boltzmann transport, 3 runs (4 atoms, 3 bands): from 6 s (104 irreducible k-points) to 7 s (45 irreducible k-points) on 4 vCPUs (AMD EPYC), summing to 19 s.", "Together these used 4.1 vCPU-minutes."]}}